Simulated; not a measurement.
{"formula": "GaVO4", "space_group": "Cmcm", "property": "point defect", "of": {"defect": "interstitial V"}, "method": {"name": "DD-RSH-CAM supercell at one k-point, with the atoms held where r²SCAN left them after a search in PBEsol, and corrected for its size", "program": "VASP 6.6.1, with our DFT code for the band gap and the permittivities, and pydefect 0.10.1 for the correction", "known_error": "This sort of defect wasn't checked systematically, but donors' levels deeper than 0.1 eV were 0.4 eV from measured ones on average, and anion vacancies' 0.2 eV."}, "notes": ["Charges from +5 to −1 were calculated, in a supercell of 96 atoms whose images lie 11.2 Å apart. There, at one mean-value k-point, away from Γ, VASP relaxed 38 defect structures with PBEsol, and then, with r²SCAN, the best at each charge that the defect held. A relaxation stops, often at its first step in the second functional, once it is predicted to gain under 4 meV more in the first or 8 meV in the second, and that gain is counted. One that runs out of steps may have up to 50 meV left. The size correction (after Kumagai and Oba) uses a static permittivity of 8.9 to 12.8 by axis.", "Only its likeliest places were calculated, so a lower one may have been missed.", "The remaining notes are on the crystal's structure and ground state.", "In our tests on thirteen oxides of pentavalent V, the gap in r²SCAN was from 13% narrower than the measured one to 30% wider, and more often wider."], "caution": "Some of these results are doubtful; see the notes after them.", "values": {"stable_charges": null, "transition_levels": null}, "structure": {"cell": {"a": 5.576, "b": 8.194, "c": 6.017}, "sites": [["Ga", "4a", 0, 0, 0], ["V", "4c", 0, 0.3579, 0.25], ["O", "8f", 0, 0.238, 0.0297], ["O", "8g", 0.2338, 0.9794, 0.25]], "relaxed_in": "r²SCAN", "starting_structure": "a calculated one from the Alexandria database"}, "ground_state": {"method": "r²SCAN", "program": "our DFT code", "energy_above_hull_meV_per_atom": 0, "magnetic_order": "none"}, "notes_on_the_results": {"notes": ["VASP then ran DD-RSH-CAM on seven of the defect's structures and on the perfect cell, with the atoms held. Those are the states that were stable in r²SCAN or might become so, and the hybrid hasn't tested any other charge. The valence-band top is the perfect cell's highest level, moved by r²SCAN's step from its k-point to the true top, and the gap of 6.3 eV is DD-RSH-CAM's by our DFT code. DD-RSH-CAM's share of exact exchange falls from 100% at short range to 24% at long range, which is the inverse of the crystal's electronic permittivity, and is half way between at 0.3 Å. Where a band edge is made of d levels whose shell isn't full, DD-RSH-CAM's gap can be far too wide: by 1 to 3 eV in the monoxides from MnO to NiO (Liu et al., 2020, J. Phys.: Condens. Matter 32, 015502). In our tests it is 0.7 eV too wide in TiO₂, whose shell is empty, and in LiCoO₂, whose cobalt has no moment, it is 6.5 eV where HSE06 gives 4.2.", "Its levels in DD-RSH-CAM aren't settled, since not every run finished soundly.", "Counting from the valence-band top, the study from r²SCAN's energies, in HSE06's gap of 4.8 eV, has (+5/+4) at 0.77 eV; (+4/+2) at 2.15 eV; (+2/+1) at 2.54 eV; (+1/0) at 4.31 eV; (0/−1) at 4.62 eV. That puts (+5/+4) 4.00 eV, (+4/+2) 2.61 eV, (+2/+1) 2.22 eV, (+1/0) 0.45 eV and (0/−1) 0.15 eV below HSE06's conduction-band bottom.", "These further numbers aren't settled. By DD-RSH-CAM's own states, at +5, +4, +3, +1 and 0, (+5/+4) lies 0.69 eV above the valence-band top, (+4/+1) lies 2.04 eV above the valence-band top and (+1/0) lies 2.08 eV below the conduction-band bottom."]}, "run_times": {"this_property": ["Our DFT code, r²SCAN DFPT permittivity and Born charges with their ground state (12 atoms, 60 k-points, further k-points of its own for the field's response): 5 s on 16 vCPUs (AMD EPYC).", "Our DFT code, RPA@r²SCAN dielectric matrix at one q-point with its ground state (12 atoms, 4 k-points, 1,234 empty bands, 150 eV screening cutoff): 16 s on 16 vCPUs (AMD EPYC).", "Our DFT code, DD-RSH-CAM single point (12 atoms, 45 k-points): 28 s on 16 vCPUs (AMD EPYC).", "Our DFT code, DD-RSH-CAM's screened stand-in single point with band energies (12 atoms, 45 k-points, bands at 3 k-points): 46 s on 16 vCPUs (AMD EPYC).", "Our DFT code, r²SCAN single point (12 atoms, 60 k-points): 12 s on 4 vCPUs (Intel Xeon).", "Our DFT code, HSE06 single point with band energies (12 atoms, 45 k-points, bands at 3 k-points): 28 s on 16 vCPUs (AMD EPYC).", "Our DFT code, r²SCAN single point with band energies (12 atoms, 180 k-points, bands at 4 k-points): 15 s on 4 vCPUs (Intel Xeon).", "Our DFT code, r²SCAN DFPT Γ-point phonons, permittivity and Born charges with their ground state (12 atoms, 60 k-points, further k-points of its own for the field's response): 12 s on 16 vCPUs (AMD EPYC).", "pydefect, finite-size charge corrections, 47 runs: 2 to 4 s each on 4 vCPUs, summing to 2.4 min.", "Its runs, timed or not, include those on the perfect crystal, and the semilocal search for the defect's structures."]}}